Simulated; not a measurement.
{"formula": "FrReF6", "space_group": "R-3m", "property": "electric field gradients and quadrupole couplings", "method": {"name": "r²SCAN", "program": "dft", "known_error": "In our tests on 74 crystals, none a known magnet or with a U, 83 quadrupole couplings lay typically 10% from the measured ones, but small ones can be far off, and in four salts with nearly degenerate d orbitals Fe's Mössbauer splittings were mostly 1.6 to 3 times too large."}, "notes": ["The gradients are for atoms at rest. Vzz is the tensor's principal value of largest size. A coupling is the size of eQVzz/h, for the isotope's tabulated quadrupole moment Q (Stone, IAEA, INDC(NDS)-0833, 2021). The gradients are calculated with harder PAW data than usual, which can change the gradients at elements other than Re by about a tenth.", "Spin–orbit coupling is left out, which can move the gradients at and beside Re. In our tests it moved some heavy elements' by next to nothing, and Bi's in Bi₂Se₃ by over half.", "The remaining notes are on the crystal's structure and ground state.", "Nearly all the compounds of Fr from which the hull is built are copies of like elements' compounds, so a missing competing phase is likelier than usual.", "The magnetic orders were compared without spin–orbit coupling, which is strong on Re, and can change which is lowest.", "r²SCAN can choose the wrong magnetic order, or give one to a crystal that really has none."], "caution": "Some of these results are doubtful; see the notes after them.", "structure": {"cell": {"a": 8.148, "c": 8.246}, "sites": [["Fr", "3a", 0, 0, 0], ["Re", "3b", 0, 0, 0.5], ["F", "18h", 0.108, 0.892, 0.6362]], "relaxed_in": "r²SCAN", "starting_structure": "a guess, made by putting other elements into another crystal's structure, with its cell estimated from like compounds, by learned potentials and a fit to DFT's volumes"}, "values": {"sites": {"Fr": {"Vzz_1e21_V_per_m2": 9.26, "asymmetry": 0.44}, "Re": {"Vzz_1e21_V_per_m2": -30.4, "asymmetry": 0.96, "Vzz_axis": "at right angles to c", "isotope": "187Re", "quadrupole_coupling_size_MHz": 1425, "highest_NQR_line_MHz": 380}, "F": {"Vzz_1e21_V_per_m2": 10.1, "asymmetry": 0.42}}}, "ground_state": {"method": "r²SCAN", "program": "dft", "energy_above_hull_meV_per_atom": 0, "magnetic_order": "ferromagnetic", "kind_of_order_is_decided_in_this_method": false}, "notes_on_the_results": {"notes": ["By Löwdin's projections, Re's d orbitals hold 4.42 electrons, and dxy + dx²−y² − (dxz + dyz)/2 − dz² is −0.52, with z along the axis of Vzz. These counts move charge from anions to cations, so they compare only between sites with like neighbours, and to about 0.03 electron. A positive imbalance makes Vzz more positive, but uneven p orbitals, which aren't counted, often outweigh it.", "The gradients are those of the magnetic state, whose order, uneven filling of the orbitals or slight distortion can give a site a gradient or an asymmetry that the structure's symmetry forbids. Where it makes a site's atoms differ, the largest is given. Vzz runs from +9.0 to +10.1 at F. An NQR line leaves out the hyperfine field of that order, which would split it.", "Where the asymmetry is near 1, Vzz's sign and axis say little.", "The remaining notes are on the crystal's structure and ground state.", "The magnetic order is undecided, since the lowest states are too close to rank with confidence.", "The gap depends on the order: in r²SCAN and on the same k-points, another state, with opposed spins and no net moment, has a gap that is 0.09 eV wider.", "A distortion to a lower symmetry strains the crystal by up to 2.0% and shifts atoms by up to 0.02 Å, which is averaged out in the structure that is given.", "Without a U, the gap in r²SCAN of a compound with moments on an open d shell can be several times too narrow."]}, "run_times": {"this_property": ["r²SCAN single point with electric field gradients (8 atoms, 240 k-points, spin-polarised, 800 eV cutoff): 38 s on 16 vCPUs (Intel Xeon).", "r²SCAN single point (8 atoms, 240 k-points, spin-polarised): 16 s on 16 vCPUs (Intel Xeon).", "Together these used 14 vCPU-minutes."]}}